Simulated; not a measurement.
{"formula": "BaMg2(AsO4)2", "space_group": "R-3", "property": "refractive index and optical absorption", "method": {"name": "r²SCAN by independent particles, moved to HSE06's gap, without excitons, local fields, phonons or spin–orbit coupling", "program": "dft", "known_error": "In our tests on 54 crystals with direct gaps over 1.2 eV, it missed the refractive index measured below the gap by 3% on average, while Abbe numbers were about a quarter too high, and absorption near the edge was often only half the measured."}, "notes": ["The remaining notes are on the crystal's structure and ground state.", "The gap in r²SCAN is typically 20 to 30% too narrow, by our tests."], "values": {"refractive_index_at_long_wavelengths": 1.72, "electronic_permittivity": 2.96, "refractive_index_at_589_nm": 1.74, "refractive_index_at_589_nm_by_polarisation": {"across c": 1.74, "along c": 1.73}, "birefringence_at_long_wavelengths": 0.009, "birefringence_at_589_nm": 0.01, "abbe_number": 58, "onset_of_direct_absorption_at_1_per_μm_eV": 6.36, "onset_above_band_gap_eV": 0.61, "onset_of_direct_absorption_at_10_per_μm_eV": 6.71, "direct_absorption_at_589_nm_per_μm": 0, "efficiency_of_an_ideal_solar_cell_0.5_μm_thick_by_direct_absorption_percent": 0.0}, "structure": {"cell": {"a": 5.004, "c": 23.409}, "sites": [["Ba", "3a", 0, 0, 0], ["Mg", "6c", 0, 0, 0.1702], ["As", "6c", 0, 0, 0.4262], ["O", "6c", 0, 0, 0.3553], ["O", "18f", 0.0047, 0.3499, 0.2171]], "relaxed_in": "r²SCAN", "starting_structure": "a calculated one, made by putting other elements into a structure from the Materials Project or the Crystallography Open Database and relaxing it with the learned potential PET-OMat"}, "ground_state": {"method": "r²SCAN", "program": "dft", "energy_above_hull_meV_per_atom": 0, "magnetic_order": "none"}, "notes_on_the_results": {"notes": ["Every transition is moved up by 1.18 eV, which makes the least direct gap 5.76 eV, as in HSE06. That is also its band gap.", "The transition across r²SCAN's least direct gap, at Γ, is weak: its Kane energy 2|p|²/m is 0.04 eV, as a mean over polarisations (0.06 across c and 0.00 along c). That is summed over the 2 transitions within about 0.03 eV of the lowest. The first transition at that point whose mean Kane energy is 1 eV or more lies 0.63 eV higher.", "Direct absorption that is under 1 per μm, but can still matter in a thick piece, begins at the least direct gap of 5.76 eV.", "The polarisations' onsets lie close together: their spread, from where one reaches 1 per μm to where all do, is 0.05 eV.", "Up to 13 eV, the mean ε₂, smoothed, has peaks of 2.8 at 8.9 eV, 3.0 at 9.7 eV, 2.9 at 10.7 eV and 3.8 at 12.1 eV.", "The onsets share the error of HSE06's gap. In our tests on crystals other than halides to which it gave 4 to 6 eV, HSE06 missed 14 measured band gaps by 0.4 eV on average, nearly always too narrow, and 28 edges of absorption by as much, either way."]}, "run_times": {"this_property": ["HSE06 single point (13 atoms, 32 k-points): 9 s on 16 vCPUs (AMD EPYC).", "r²SCAN single point with independent-particle optics, 2 runs (13 atoms, 108 k-points): 13 s (1 k-point for the optics, 30 empty bands) and 6.3 min (43 empty bands) on 4 vCPUs (AMD EPYC).", "Together these used 29 vCPU-minutes."]}}